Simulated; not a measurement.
{"formula": "SrBiO3", "space_group": "P2_1/c", "property": "point defect", "of": {"defect": "Sr vacancy"}, "method": {"name": "r²SCAN supercell at one k-point, searched from several starting structures in PBEsol, corrected for its size, and set against HSE06's band edges", "program": "VASP 6.6.1, with our DFT code for the band edges and the permittivity, and pydefect 0.10.1 for the correction", "known_error": "This sort of defect wasn't checked systematically, but donors' levels deeper than 0.1 eV were 0.4 eV from measured ones on average, and anion vacancies' 0.6 eV; formation energies were 0.5 eV off for Schottky and Frenkel pairs, nearly all in halides, and a like calculation of neutral oxygen vacancies was 0.8 eV off."}, "notes": ["Charges from +2 to −2 were calculated, in a supercell of 80 atoms whose images lie 11.9 Å apart. There, at one mean-value k-point, away from Γ, VASP relaxed 15 defect structures with PBEsol, and then, with r²SCAN, the best at each charge that the defect held. A relaxation stops, often at its first step in the second functional, once it is predicted to gain under 4 meV more in the first or 8 meV in the second, and that gain is counted. One that runs out of steps may have up to 50 meV left. The size correction (after Kumagai and Oba) uses a static permittivity of 26 to 37 by axis.", "Two or more of the vacancy's holes can bond the anions around it in many ways, and the search began from few of those. In our tests on cations' vacancies a wider one lowered some states by over 1 eV, and changed the stable charges of 25 of 38, mostly by adding a positive one low in the gap. So at the charges that hold that many holes the energy may be too high, and a stable charge or a level may be missing or wrong.", "The remaining notes are on the crystal's structure and ground state.", "With spin–orbit coupling a gap in r²SCAN is usually too narrow, so it needn't be nearer the real one than the gap without."], "caution": "Some of these results are doubtful; see the notes after them.", "structure": {"cell": {"a": 5.947, "b": 6.128, "c": 10.363, "beta": 124.94}, "sites": [["Sr", "4e", 0.2366, 0.0502, 0.7507], ["Bi", "2a", 0, 0, 0], ["Bi", "2d", 0.5, 0, 0.5], ["O", "4e", 0.1298, 0.2154, 0.4413], ["O", "4e", 0.2345, 0.6932, 0.4476], ["O", "4e", 0.3419, 0.0417, 0.2376]], "relaxed_in": "r²SCAN", "starting_structure": "a measured one from the Crystallography Open Database"}, "values": {"host_band_gap_eV": 1.19, "stable_charges": [0, -2], "further_charges_may_be_stable": true, "transition_levels": [{"charges": "0/-2", "above_valence_band_eV": 0.56, "below_conduction_band_eV": 0.64}], "formation_energy_with_fermi_level_at_valence_band_top_eV": {"0": 1.91, "-2": 3.02}, "formation_energy_with_fermi_level_in_mid_gap_eV": 1.83, "growth_for_these_energies": {"chemical_potentials_from_elements_at_0_K_eV": {"Sr": -5.4}, "in_equilibrium_with": ["solid SrBi₂O₄ from the Materials Project", "solid Sr₂Bi₂O₅ from the Materials Project"]}, "opposite_growth": {"chemical_potentials_from_elements_at_0_K_eV": {"Sr": -5.39}, "in_equilibrium_with": ["solid Sr₄Bi₂O₉ (structure by analogy)", "solid Sr₂Bi₂O₅ from the Materials Project"], "adds_to_formation_energy_eV": 0.01}}, "ground_state": {"method": "r²SCAN", "program": "our DFT code", "energy_above_hull_meV_per_atom": 0, "magnetic_order": "none"}, "notes_on_the_results": {"notes": ["Aligned by the mean electrostatic potential, HSE06's valence-band top lies 0.36 eV below r²SCAN's, and its conduction-band bottom 0.13 eV above r²SCAN's, whose gap is 0.70 eV with the supercell's settings. These values leave out spin–orbit coupling, which narrows the ground state's gap by 0.10 eV. Unless it is said below, a deep level stays put while those edges move, so its depth changes by that edge's shift.", "The level (0/−2) is where those two charges cross, but the charge −1 may be stable between them, since its hole might trap itself in so polar a crystal, and no distortion that would trap it was calculated. The charge of 0 may not be stable at all, since the state at a charge of −1 may lie lower.", "At a charge of 0, its 7 nearest O (at first 2.50 to 3.03 Å away) move by 0.2 to 0.4 Å outwards. At a charge of −2, its 7 nearest O (at first 2.50 to 3.03 Å away) move about 0.25 Å outwards.", "By these energies the crystal can't form from O₂ at 1000 K and 1 bar (−1.10 eV for O), so the growth that needs the least of that gas is taken, whether or not it is the best.", "These further numbers aren't settled. A state at a charge of +2 isn't counted, since a carrier is too loosely held for this method to be trusted on its energy. If it is counted, then by r²SCAN's own states, at +2, 0 and −2, (+2/0) lies 0.14 eV above the valence-band top. A carrier in a wide orbital is counted from its band edge there, and moves with it from r²SCAN to HSE06. The energy of so spread a hole depends on the cell. At its one k-point, the perfect crystal's highest filled level lies 0.09 eV below the valence-band top. With a calculated band mass of 1.3 free-electron masses, a hydrogen-like model would bind the hole at a charge of −1 by roughly 0.077 eV.", "The remaining notes are on the crystal's structure and ground state.", "Learned potentials relaxed some other structures of this formula and put them higher, and DFT didn't calculate them, so one may still be lower.", "At its size, the gap in r²SCAN is typically 20 to 40% too narrow, by our tests, and can be under half the real one."]}, "run_times": {"this_property": ["Our DFT code, r²SCAN single point (20 atoms, 126 k-points): 7 s on 16 vCPUs (AMD EPYC).", "Our DFT code, HSE06 single point with band energies (20 atoms, 60 k-points, bands at 6 k-points): 3.0 min on 16 vCPUs (AMD EPYC).", "Our DFT code, r²SCAN single point with band energies (20 atoms, 75 k-points, bands at 4 k-points): 14 s on 4 vCPUs (AMD EPYC).", "Our DFT code, r²SCAN DFPT Γ-point phonons, permittivity and Born charges with their ground state (20 atoms, 72 k-points, further k-points of its own for the field's response): 92 s on 16 vCPUs (AMD EPYC).", "pydefect, finite-size charge corrections, 14 runs: 2 to 3 s each on 4 vCPUs (AMD EPYC), summing to 38 s.", "Its runs, timed or not, include those on the perfect crystal, and any on an element, but not those behind its hull of competing phases."]}}